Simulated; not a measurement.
{"formula": "MnGa2Te3S", "space_group": "P1", "property": "magnetic ground state among collinear orders", "method": {"name": "r²SCAN+rVV10", "program": "dft", "known_error": "On insulators without a U in our tests, it told rightly whether a magnet has a net moment or is an antiferromagnet in 124 of 135, missed measured ordered moments by 0.4 μB on average, and gave an order to 9 of 22 that really have none. Its competing phases and elements may have used one too. Put on one zero, their energies agreed within 0.13 meV per atom in nine of ten, but about one magnetic run in fifty ended in another state."}, "notes": ["The moments are spins alone, and a site's is that within a sphere whose radius is about 0.4 of its atom's shortest bond.", "The values with spin–orbit coupling rest on a further run, with no atom moved and the spins started along c. All the others leave it out.", "Without a U, the gap in r²SCAN+rVV10 of a compound with moments on an open d shell can be several times too narrow.", "With spin–orbit coupling a gap in r²SCAN+rVV10 is usually too narrow, so it needn't be nearer the real one than the gap without."], "caution": "Some of these results are doubtful; see the notes after them.", "values": {"magnetic_order": "antiferromagnetic", "kind_of_order_is_decided_in_this_method": true, "net_moment_μB_per_formula_unit": 0.0, "site_moments_μB": {"Mn": [4.17, -4.17]}, "with_spin_orbit": {"sizes_of_spin_moments_μB": {"Mn": 4.17}}, "without_it_on_the_same_k_points": {"sizes_of_spin_moments_μB": {"Mn": 4.17}}, "list_of_orders": [{"order": "the ground state's order (spins opposed in all of the Mn–Mn pairs at 5.89 Å, none at 6.00 Å and none at 6.99 Å)", "energy_meV_per_magnetic_atom": -10.6}, {"order": "spins opposed in none of the Mn–Mn pairs at 5.89 Å, all at 6.00 Å and all at 6.99 Å", "energy_meV_per_magnetic_atom": -10.1}, {"order": "spins opposed in none of the Mn–Mn pairs at 5.89 Å, all at 6.00 Å and none at 6.99 Å", "energy_meV_per_magnetic_atom": -9.9}, {"order": "spins opposed in all of the Mn–Mn pairs at 5.89 Å, none at 6.00 Å and all at 6.99 Å", "energy_meV_per_magnetic_atom": -9.3}, {"order": "parallel spins", "energy_meV_per_magnetic_atom": 0}]}, "structure": {"cell": {"a": 5.889, "b": 5.998, "c": 6.994, "alpha": 115.04, "beta": 113.26, "gamma": 91.16}, "sites": [["Mn", "1a", 0, 0, 0], ["Ga", "1a", 0.2291, 0.6946, 0.4673], ["Ga", "1a", 0.4544, 0.4567, 0.9861], ["Te", "1a", 0.0678, 0.5585, 0.7092], ["Te", "1a", 0.5944, 0.1013, 0.7083], ["Te", "1a", 0.8393, 0.8489, 0.2527], ["S", "1a", 0.3506, 0.3619, 0.2344]], "relaxed_in": "r²SCAN+rVV10", "starting_structure": "a calculated one from the Open Quantum Materials Database"}, "ground_state": {"method": "r²SCAN+rVV10", "program": "dft", "energy_above_hull_meV_per_atom": 51}, "notes_on_the_results": {"notes": ["By their coarse meshes of k-points, the list's energies can be several meV off.", "Spins are opposed in all of the Mn–Mn pairs at 5.89 Å and in none at 6.00 Å. The spins form alternating (100) layers, 5.3 Å apart.", "This is the lowest state found from eight collinear starts. The list's distances and energies, per Mn, are from rougher runs with fewer k-points, on the structure relaxed from parallel spins. With the full k-points, and relaxed only where that promised a gain, this state lies 10.5 meV per Mn below parallel spins. Relaxing this order promised next to no gain, so its structure is the one to which the parallel start relaxed. The list leaves out further states, from −5.2 up."]}}